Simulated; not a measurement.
{"property": "adsorption energy", "adsorbate": "S", "adsorbate_name": "sulfur atom", "adsorbate_formula": "S", "surface": "bare C54-TiSi₂(001)", "series": ["Adsorption of single atoms on bare C54-TiSi₂(001), changing the element", "Adsorption of S on bare silicides and aluminides, changing the compound"], "definition": "The energy of the slab with one adsorbate, less those of the relaxed clean slab and the free adsorbate, so that a negative one means binding. It has no zero-point, thermal or spin–orbit term.", "method": "Plane-wave PAW DFT, with a dipole correction and Gaussian smearing of 0.2 eV, extrapolated to none. r²SCAN+rVV10 relaxed the slabs at a cutoff of 570 eV with a shifted 2×2 mesh, and their energies are single points with a Γ-centred 3×3 mesh. rev-vdW-DF2, vdW-DF2, optB88-vdW and RPBE each relaxed the lowest structure and its references again, with no search of its own (so a looser form may be lower in it) and with the slab scaled to its own lattice, at 510 eV (570 for vdW-DF2 and optB88-vdW). The free adsorbate is in a box, at Γ with 0.01 eV of smearing. The DFT code's cutoffs are the middle of a smooth edge, and its single points have its search for lower electronic states. The slab's runs have no spin, and that with the adsorbate was tested for a magnetic state.", "slab": "The slab was cut from the bulk crystal, with 4 atomic layers. The lowest 2 are held at the bulk's places. Its cell has 32 Ti and 64 Si, and one adsorbate on one side, which is 0.64 per nm².", "search": "The learned potential PET-MAD with D3 and another learned potential proposed poses from 128 starts and 8 further moves. DFT took a few steps in 7 trials, and went on to relax 4. The search didn't look for reactions with the surface or for sites beneath it, which may lie lower. Starts were put in contact, so a barrier may lie between the gas and a structure here.", "known_errors": "This sort of face wasn't checked against measurements. On others r²SCAN+rVV10 mostly bound small adsorbates too strongly, with mean errors of 23% for atoms, radicals and CO on bare metals, 31% for other molecules there and 41% on bare conducting compounds. Against the RPA on its own structures, on Cu, Ru, Mo and TiN, r²SCAN+rVV10 bound molecules more strongly by 0.42 eV on average (44%, in 38 cases), and atoms and radicals by 0.45 eV (12%, in 17). rev-vdW-DF2 did so by 21% and 13%. In 70 random cases, two searches that were at least as thorough as this one differed by over 0.05 eV in five (by up to 1.2 eV, or about 50%), and in a sixth only one of them found a minimum with the molecule whole. So a lower structure is missed in a few per cent or more. In 25 cases, 1.3 to 2 times the area moved the energy by 0.02 eV on average (1%), and 0.19 at most. On ten metallic faces two more held layers moved CO's and O's energies by 0.06 eV on average (2%), and by 0.13 at most.", "notes": ["This four-layer slab takes a slight (2×1) distortion, which is calculated and not a measured one.", "The energies here count from a higher, metastable form."], "adsorption_energy_eV": {"r²SCAN+rVV10": -5.52, "rev-vdW-DF2": -5.41, "vdW-DF2": null, "optB88-vdW": -5.37, "RPBE": -4.87}, "why_null": {"vdW-DF2": "The slab doesn't keep its form in that functional, where atoms of the clean one moved by up to 1.1 Å."}, "in_r²SCAN+rVV10": {"geometry": {"about": "A bond here is a distance within 0.4 Å of the sum of two covalent radii, or 0.3 Å with H.", "binding": "It is bonded to 2 Si and 2 Ti of the surface.", "bonds_to_the_surface": {"adsorbate S to surface Si": {"ang": [2.23, 2.24], "bond_index_ICOBI": [0.7, 0.7]}, "adsorbate S to surface Ti": {"ang": [2.73, 2.75], "bond_index_ICOBI": [0.27, 0.26]}}, "height_of_its_lowest_S_over_the_outermost_Si_and_Ti_ang": 1.36, "largest_move_in_the_slab_but_for_H_ang": {"Si": 0.48}, "shortest_distance_to_its_periodic_images_ang": 12.55}, "parts_of_the_energy_eV": {"straining_the_slab": 0.35, "joining_the_two_in_those_shapes": -5.87}, "rVV10's_term_within_the_whole_eV": -0.16, "bader_charges_e": {"net_on_the_adsorbate's_atoms": -1.39, "at_its_closest_bonds_before_and_after": {"surface Si": [-0.66, -0.04], "surface Ti": [1.23, 1.26]}}, "work_function_clean_and_covered_eV": [3.84, 3.87], "d_band_centre_of_the_clean_site_from_the_fermi_level_eV": {"Ti": 0.96}, "moments_muB": {"free_adsorbate": 2.0, "clean_slab": 0.0, "slab_with_the_adsorbate": 0.0, "of_which_on_the_adsorbate_by_hirshfeld": 0.0}, "vibrations": {"about": "Harmonic and unscaled. The slab is fixed but for atoms bonded to the adsorbate (unless 6.5 or more times as heavy as their partner), so some modes are partly the slab's. The zero-point change is with all of it fixed. The adsorbed list has only modes with over 12% of their kinetic energy on the adsorbate. Modes against the surface are rough, and those under 100 cm⁻¹ aren't listed.", "adsorbed_per_cm": [442], "change_of_zero_point_energy_on_adsorption_eV": 0.04}, "other_relaxed_structures": [{"binding": "It is bonded to 2 Si and 2 Ti of the surface. Within the slab 2 Si–Si bonds opened and 2 Si–Si bonds formed.", "closest_bonds": ["adsorbate S to surface Si, 2.23 Å", "adsorbate S to surface Si, 2.23 Å"], "energy_from_the_same_zero_eV": -5.51}, {"binding": "It is bonded to 2 Si and 1 Ti of the surface, in a hollow with no atom of the next layer beneath it.", "closest_bonds": ["adsorbate S to surface Ti, 2.54 Å", "adsorbate S to surface Si, 2.28 Å"], "energy_from_the_same_zero_eV": -5.37}], "structure": {"about": "In Å, from the slab's nearest atom, with z along the outward normal.", "cell_ang": [[12.547, 0.0, 0.0], [-1.763, 12.492, 0.0], [0.0, 0.0, 23.0]], "adsorbate": ["S 1.28 1.12 1.45"], "nearest_atoms_of_the_slab": ["Si 0.00 0.00 0.00", "Si 2.64 2.22 0.05", "Ti 3.01 -0.49 0.07", "Ti -0.56 2.63 0.08", "Si -0.01 1.34 -2.04", "Si 2.59 0.82 -2.04", "Si 1.19 4.71 0.08", "Si 4.96 1.38 0.21", "Si -2.39 0.26 0.13", "Si 1.32 -2.78 0.07"]}}, "as_the_other_functionals_relaxed_it": {"rev-vdW-DF2": {"lattice_longer_by_percent": 0.6, "bond_from_its_S_to_Si_ang": 2.25}, "optB88-vdW": {"lattice_longer_by_percent": 1.0, "bond_from_its_S_to_Si_ang": 2.25}, "RPBE": {"lattice_longer_by_percent": 1.3, "bond_from_its_S_to_Si_ang": 2.26}}, "orbital_levels_from_the_vacuum_eV": {"about": "An empty level within 1.2 eV of the vacuum is left out.", "r²SCAN+rVV10": {"free_adsorbate": {"highest_filled": -6.37, "lowest_empty": -5.07}}}, "runs_below": "They are those on the slab with its adsorbate, and any that ran out of memory. The references' had like inputs, and are left out with their warnings. The first steps were stopped after six on purpose, which the DFT code can call a failure.", "run_times": ["relaxations with a learned potential, and not DFT (97 atoms): 8 s on one shared H100.", "search for poses with the learned potential PET-MAD-S 1.6.0 and D3 (97 atoms): 556 s on 16 vCPUs (AMD EPYC).", "r²SCAN+rVV10 first steps from several poses in the DFT code, 2 runs (97 atoms): 517 to 747 s each on 8 vCPUs (AMD EPYC).", "r²SCAN+rVV10 relaxation (97 atoms): 71 s on 8 vCPUs (AMD EPYC).", "r²SCAN+rVV10 forces at displaced structures, for vibrations, in the DFT code, 2 runs (97 atoms): 2,527 to 3,326 s each on 8 vCPUs (Intel Xeon).", "r²SCAN+rVV10 single point, 2 runs (97 atoms): 790 to 2,676 s each on 16 vCPUs (AMD EPYC, Intel Xeon).", "r²SCAN+rVV10 single point, 2 runs (97 atoms): 642 to 646 s each on 8 vCPUs (Intel Xeon).", "run in the DFT code that needed more memory: 457 s on 8 vCPUs (AMD EPYC).", "rev-vdW-DF2 relaxation (97 atoms): 157 s on 8 vCPUs (Intel Xeon).", "rev-vdW-DF2 single point (97 atoms): 100 s on 8 vCPUs (AMD EPYC).", "vdW-DF2 relaxation (97 atoms): 444 s on 8 vCPUs (AMD EPYC).", "vdW-DF2 single point (97 atoms): 102 s on 8 vCPUs (AMD EPYC).", "optB88-vdW relaxation (97 atoms): 223 s on 8 vCPUs (AMD EPYC).", "optB88-vdW single point (97 atoms): 242 s on 8 vCPUs (Intel Xeon).", "RPBE relaxation (97 atoms): 110 s on 8 vCPUs (Intel Xeon).", "RPBE single point (97 atoms): 279 s on 8 vCPUs (Intel Xeon)."]}